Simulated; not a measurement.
{"formula": "CsK2PuCl6", "space_group": "R3", "property": "Bader charges", "method": {"name": "r²SCAN+U (U = 1 eV on Pu), with Bader's analysis of the density", "program": "our DFT code", "known_error": "In our tests on over 100 crystals, our DFT code's and VASP's mean charges of an element differed by 0.01 e in the median, and by about 0.3 e at most, in perchlorates, where our DFT code's match a calculation with all the electrons."}, "notes": ["A Bader charge is not an oxidation state: in a salt it's usually smaller, and in an alloy it also counts how the atoms share the space.", "Our own script averages the atoms' charges, and gives any maximum of the density on a bond between two like atoms of a non-metal or metalloid to those atoms.", "The values leave out spin–orbit coupling.", "The remaining notes are on the crystal's structure and ground state.", "With spin–orbit coupling a gap in r²SCAN+U is usually too narrow, so it needn't be nearer the real one than the gap without.", "r²SCAN+U can choose the wrong magnetic order, or give one to a crystal that really has none."], "caution": "The crystal's structure or ground state is in some doubt; see the notes after the results.", "values": {"mean_charges_e": {"Cs": 0.88, "K": 0.87, "Pu": 2.07, "Cl": -0.78}, "mean_basin_volumes_Å3": {"Cs": 39.8, "K": 22.1, "Pu": 20.9, "Cl": 37.9}}, "structure": {"cell": {"a": 7.852, "c": 20.717}, "sites": [["Cs", "3a", 0, 0, 0], ["K", "3a", 0, 0, 0.2048], ["K", "3a", 0, 0, 0.7215], ["Pu", "3a", 0, 0, 0.5188], ["Cl", "9b", 0.0444, 0.3564, 0.117], ["Cl", "9b", 0.0857, 0.7023, 0.271]], "relaxed_in": "r²SCAN+U (U = 1 eV on Pu)", "starting_structure": "a calculated one from the Alexandria database"}, "ground_state": {"method": "r²SCAN+U", "program": "our DFT code", "energy_above_hull_meV_per_atom": 41, "magnetic_order": "ferromagnetic", "kind_of_order_is_decided_in_this_method": false}, "notes_on_the_results": {"notes": ["The basins leave out 10% of the cell, where the density is under 0.001 electrons per bohr³.", "The remaining notes are on the crystal's structure and ground state.", "The ground state's moments on plutonium are the spins alone, without the orbital moments that spin–orbit coupling brings. The real moments on plutonium, and their order, may be quite different, or they may vanish.", "The magnetic order is undecided, since the lowest states are too close to rank with confidence. The spins lie 7.8 Å or more apart and hardly couple, so they would be paramagnetic at all but the lowest temperatures.", "An order of the f orbitals strains the crystal by up to 0.3% and shifts atoms by up to 0.04 Å, which is averaged out in the structure that is given."]}, "run_times": {"this_property": ["Our DFT code, r²SCAN+U single point with Bader charges (10 atoms, 144 k-points, spin-polarised): 53 s on 16 vCPUs (AMD EPYC)."]}}